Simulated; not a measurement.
{"formula": "CsIO3", "space_group": "R3m", "property": "the gap and the moments in a hybrid functional", "method": {"name": "a hybrid functional, starting from the crystal as relaxed in r²SCAN", "program": "dft", "settings": {"hybrid": "PBE0"}, "run_in": "PBE0", "as_run": ["The DFT code calculated the crystal as relaxed in r²SCAN, with no atom moved, in PBE0, which has 25% exact exchange at every range, with the rest of exchange and correlation from PBE."], "in_general": "Bands and any moments are made self-consistent in the hybrid from the ground state's magnetic order, with atoms held and without spin–orbit coupling. The less a crystal screens, the more exact exchange it needs. In our tests against 125 nonmagnetic solids' measured gaps, HSE06 was mostly nearer where PBE0 gave under 5 eV, which averaged 0.5 too wide. PBE0 was nearer above. Beyond 6.5 eV both fell short. The DFT code gives the levels and the moments, and our own scripts find the band edges among them."}, "notes": ["The DFT code calculated the crystal as relaxed in r²SCAN, with no atom moved, in PBE0, which has 25% exact exchange at every range, with the rest of exchange and correlation from PBE."], "values": {"band_gap_by_PBE0_in_eV": 5.03}, "structure": {"cell": {"a": 6.632, "c": 8.122}, "sites": [["Cs", "3a", 0, 0, 0], ["I", "3a", 0, 0, 0.4823], ["O", "9b", 0.1399, 0.8601, 0.3787]], "relaxed_in": "r²SCAN", "starting_structure": "a calculated one from the Open Quantum Materials Database"}, "notes_on_the_results": {"notes": ["Band gap (PBE0): 5.03 eV, direct, at the zone-boundary point k = (0, 1, 0.5). r²SCAN's own gap is 3.51 eV, and direct. Here k is in the reciprocal axes of the conventional cell."]}, "run_times": {"this_calculation": ["PBE0 single point with band energies (5 atoms, 54 k-points, bands at 1 k-point): 7 s on 16 vCPUs (AMD EPYC)."]}}